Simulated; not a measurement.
{"formula": "AlTe", "space_group": "Fmm2", "property": "refractive index and optical absorption", "method": {"name": "r²SCAN+rVV10 by independent particles, moved to HSE06's gap, without excitons, local fields, phonons or spin–orbit coupling", "program": "dft", "known_error": "In our tests on 54 crystals with direct gaps over 1.2 eV, it missed the refractive index measured below the gap by 3% on average, while Abbe numbers were about a quarter too high, and absorption near the edge was often only half the measured."}, "notes": ["Local fields would lower the index and the absorption most for light polarised perpendicular to its layers. In our tests on four layered semiconductors, that index less the one within the layers was 0.2 to 0.6 too high, so a large birefringence may be half the real one, and a small one many times too small or of the wrong sign. If p, d or f levels of Te form a band edge, spin–orbit coupling mixes them, which can shrink the spread between polarisations.", "The onsets share the error of HSE06's gap. In our tests on 150 semiconductors to which it gave 1 to 4 eV, HSE06 missed the measured gap by 0.3 eV on average, and was up to about 1 eV too narrow in ionic ones.", "Coordinates of k are in the reciprocal axes of the conventional cell.", "The remaining notes are on the crystal's structure and ground state.", "Without spin–orbit coupling, a narrow gap in r²SCAN+rVV10 of a compound of Sb, Te, Hg or Tl can be too wide as well as too narrow."], "caution": "Some of these results are doubtful; see the notes after them.", "structure": {"cell": {"a": 4.092, "b": 17.608, "c": 7.044}, "sites": [["Al", "8c", 0, 0.0728, 0], ["Te", "8c", 0, 0.1448, 0.3341]], "relaxed_in": "r²SCAN+rVV10", "starting_structure": "a calculated one from the Alexandria database"}, "values": {"refractive_index_at_long_wavelengths": 2.72, "electronic_permittivity": 7.42, "refractive_index_at_589_nm": 3.01, "refractive_index_at_589_nm_by_polarisation": {"along a": 3.1, "along b": 2.88, "along c": 3.06}, "birefringence_at_long_wavelengths": 0.189, "birefringence_at_589_nm": 0.219, "abbe_number": null, "onset_of_direct_absorption_at_1_per_μm_eV": 2.74, "onset_above_band_gap_eV": 1.24, "onset_of_direct_absorption_at_10_per_μm_eV": 3.0, "direct_absorption_at_589_nm_per_μm": 0, "efficiency_of_an_ideal_solar_cell_0.5_μm_thick_by_direct_absorption_percent": 4.4}, "ground_state": {"method": "r²SCAN+rVV10", "program": "dft", "energy_above_hull_meV_per_atom": 6, "magnetic_order": "none"}, "notes_on_the_results": {"notes": ["Every transition is moved up by 0.24 eV, which makes the least direct gap 2.50 eV, as in HSE06. The band gap in HSE06 is 1.50 eV, and without phonons nothing is absorbed between the two.", "The transition across r²SCAN+rVV10's least direct gap, at the zone-boundary point k = (0, 1, 0), is allowed: its Kane energy 2|p|²/m is 2.22 eV, as a mean over polarisations (0.00 along a, 6.7 along b and 0.00 along c).", "Some polarisation reaches 1 per μm at 2.60 eV, and at 2.83 eV all of them do, a spread of 0.23 eV. By axis, it is first reached at 2.83 eV along a, 2.60 eV along b and 2.73 eV along c.", "Up to 10 eV, the mean ε₂, smoothed by 0.1 eV, has peaks of 8.0 at 3.6 eV and 20 at 4.9 eV.", "The mean index rises by 0.3021 from 656 to 486 nm, for an Abbe number of 6.7, which doesn't count, since the crystal absorbs at or near those wavelengths.", "Sunlight (AM1.5G) offers 29.0 mA/cm² above the band gap of 1.50 eV, of which a film 500 nm thick on a mirror, with no reflection at its front, absorbs 4.2 by direct transitions. With only the radiative loss of a perfect absorber with that gap, a film's efficiency would be 4.4%. With so indirect a gap a real film also absorbs with a phonon's help, as silicon does, and could be far more efficient.", "Spin–orbit coupling, which is left out, narrows the least direct gap by 0.08 eV, and may move the onsets by as much.", "The remaining notes are on the crystal's structure and ground state.", "The crystal's relaxation began in space group C2 with 4 atoms in the primitive cell, and ended within 0.03 Å of the higher symmetry of space group Fmm2."]}, "run_times": {"this_property": ["HSE06 single point with band energies (4 atoms, 120 k-points, bands at 4 k-points): 10 s on 16 vCPUs (AMD EPYC).", "r²SCAN+rVV10 single point with independent-particle optics (4 atoms, 147 k-points, 42 bands, k·p interpolation between the k-points): 24 s on 4 vCPUs (AMD EPYC).", "r²SCAN+rVV10 single point with independent-particle optics (4 atoms, 147 k-points, 1 k-point for the optics, 9 empty bands): 14 s on 4 vCPUs (AMD EPYC).", "Together these used 5.2 vCPU-minutes."]}}